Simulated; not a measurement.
{"formula": "La5MgAg4", "space_group": "P4/mmm", "property": "electric field gradients and quadrupole couplings", "method": {"name": "r²SCAN", "program": "dft", "known_error": "In our tests on 74 crystals, none a known magnet or with a U, 83 quadrupole couplings lay typically 10% from the measured ones, but small ones can be far off, and in four salts with nearly degenerate d orbitals Fe's Mössbauer splittings were mostly 1.6 to 3 times too large."}, "notes": ["The gradients are for atoms at rest. Vzz is the tensor's principal value of largest size. A coupling is the size of eQVzz/h, for the isotope's tabulated quadrupole moment Q (Stone, IAEA, INDC(NDS)-0833, 2021). A site's number counts its element's sites in the structure's order.", "The gradients are those of the magnetic state, whose order, uneven filling of the orbitals or slight distortion can give a site a gradient or an asymmetry that the structure's symmetry forbids. Where it makes a site's atoms differ, the largest is given. An NQR line leaves out the hyperfine field of that order, which would split it."], "caution": "Some of these results are doubtful; see the notes after them.", "structure": {"cell": {"a": 3.856, "c": 19.162}, "sites": [["La", "1a", 0, 0, 0], ["La", "2g", 0, 0, 0.1963], ["La", "2g", 0, 0, 0.391], ["Mg", "1d", 0.5, 0.5, 0.5], ["Ag", "2h", 0.5, 0.5, 0.0974], ["Ag", "2h", 0.5, 0.5, 0.2963]], "relaxed_in": "r²SCAN", "starting_structure": "a calculated one from the Alexandria database"}, "values": {"sites": {"La1": {"Vzz_1e21_V_per_m2": 1.91, "asymmetry": 0.0, "Vzz_axis": "along c", "isotope": "139La", "quadrupole_coupling_size_MHz": 9.5, "highest_NQR_line_MHz": 2.04}, "La2": {"Vzz_1e21_V_per_m2": 1.32, "asymmetry": 0.0, "Vzz_axis": "along c", "isotope": "139La", "quadrupole_coupling_size_MHz": 6.59, "highest_NQR_line_MHz": 1.41}, "La3": {"Vzz_1e21_V_per_m2": 0.59, "asymmetry": 0.0, "Vzz_axis": "along c", "isotope": "139La", "quadrupole_coupling_size_MHz": 2.93, "highest_NQR_line_MHz": 0.627}, "Mg": {"Vzz_1e21_V_per_m2": 0.36, "asymmetry": 0.0, "isotope": "25Mg", "quadrupole_coupling_size_MHz": 1.75, "highest_NQR_line_MHz": 0.526}, "Ag1": {"Vzz_1e21_V_per_m2": 0.14, "asymmetry": 0.0}, "Ag2": {"Vzz_1e21_V_per_m2": -1.61, "asymmetry": 0.0}}}, "ground_state": {"method": "r²SCAN", "program": "dft", "energy_above_hull_meV_per_atom": 15, "magnetic_order": "ferromagnetic", "kind_of_order_is_decided_in_this_method": false}, "notes_on_the_results": {"notes": ["At Mg, Ag1 and Ag2, a coarser mesh of k-points may change the gradient by up to a quarter, or by 0.04 × 10²¹ V/m² where it is small.", "The remaining notes are on the crystal's structure and ground state.", "The magnetic order is undecided, since the lowest states are too close to rank with confidence. DFT often gives a metal weak moments that the real one lacks, so this one's may not be real."]}, "run_times": {"this_property": ["r²SCAN single point with electric field gradients, 2 runs (10 atoms, spin-polarised): 55 s (676 k-points) and 98 s (1,350 k-points) on 16 vCPUs (AMD EPYC)."]}}